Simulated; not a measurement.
{"formula": "Ti3Ru4Zn", "space_group": "P4/mmm", "property": "orbital make-up of the electronic states", "method": {"name": "r²SCAN, with Löwdin's projections of the states", "program": "our DFT code", "known_error": "In our tests on 61 crystals, our DFT code and VASP agreed within 0.05 eV on a centre and 1 point on a share nine times in ten, but another choice of orbitals often changes a share by 10 to 60% of itself, and typically moves a centre by 0.1 eV, or by 0.3 for an early metal's d and 0.7 for a metal's p."}, "notes": ["Our DFT code projects the states on free atoms' orbitals, made orthogonal by Löwdin's method, and our own script averages over energy, so counts and shares are approximate.", "A shell's centre is the mean energy of the middle 80% of its filled states, over all its element's atoms, and its marks are the means around their 10% and 90% points. Its count includes its share of the bonds, so a formally empty shell has one too.", "In our tests against measurement (in arXiv:1505.05245 and arXiv:2007.11150), r²SCAN put the d states of Zn and Cd 1.6 to 3.2 eV too high.", "Energies are from the Fermi level, and states are counted down to −12 eV, or −17 for Ti 3d and Zn 3d. A shell may have gaps between its marks, so its centre is a mean and needn't be a level. Weight in a distant band can pull a mark far out, and the centre too.", "Densities of states are of both spins, and are converged to about 5%, except beside narrow peaks and in dips. Those at the Fermi level are averaged over about 0.1 eV, so beside a steep edge they take in its tail.", "The rest of the states lies in shells that aren't named, such as most elements' outer s, or in no orbital, as between the atoms. Most metals' empty p shells aren't projected on, so their neighbours' counts and shares take in part of that weight."], "structure": {"cell": {"a": 3.065, "c": 12.042}, "sites": [["Ti", "1a", 0, 0, 0], ["Ti", "2g", 0, 0, 0.2584], ["Ru", "2h", 0.5, 0.5, 0.1254], ["Ru", "2h", 0.5, 0.5, 0.3749], ["Zn", "1b", 0, 0, 0.5]], "relaxed_in": "r²SCAN", "starting_structure": "a calculated one from the Alexandria database"}, "values": {"filled_shells": {"Ti 3d": {"electrons_per_atom": 2.8, "centre_eV": -2.3, "lower_mark_eV": -4.1, "upper_mark_eV": -0.6}, "Ru 4d": {"electrons_per_atom": 7.5, "centre_eV": -2.34, "lower_mark_eV": -4.1, "upper_mark_eV": -0.7}, "Zn 3d": {"electrons_per_atom": 9.9, "centre_eV": -6.83, "lower_mark_eV": -7.1, "upper_mark_eV": -6.1}}, "states_at_the_fermi_level_per_eV_per_atom": 0.47, "mean_states_per_eV_per_atom_in_ranges_from_the_fermi_level": {"−1.5 to 0 eV": 1.03, "−0.3 to 0 eV": 0.59, "0 to 0.3 eV": 0.37, "0 to 1.5 eV": 0.4}, "shares_at_the_fermi_level_percent": {"Ru 4d": 45, "Ti 3d": 29, "Zn 3d": 1, "the rest": 25}, "states_at_the_fermi_level_per_eV_per_atom_of_its_element": {"Ti 3d": 0.37, "Ru 4d": 0.42, "Zn 3d": 0.034}}, "ground_state": {"method": "r²SCAN", "program": "our DFT code", "energy_above_hull_meV_per_atom": 8, "magnetic_order": "none"}, "notes_on_the_results": {"notes": ["Within 1.5 eV of the Fermi level the density of states, per eV and atom and averaged over about 0.1 eV, is highest (1.77) at the upper end of that range. Within 1.5 eV of the Fermi level it is lowest (0.19) at +0.70 eV."]}, "run_times": {"this_property": ["Our DFT code, r²SCAN single point with density of states (8 atoms, 432 k-points, 2,646-point k-mesh for the density of states): 18 s on 16 vCPUs (Intel Xeon)."]}}